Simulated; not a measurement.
{"formula": "ScZr2Ru4Ga", "space_group": "R-3m", "property": "Mössbauer parameters", "of": {"nucleus": "99Ru"}, "method": {"name": "r²SCAN", "program": "dft", "known_error": "In our tests its isomer shifts missed 11 measured ones by 0.06 mm/s on average, of a range of 1.9."}, "notes": ["The parameters are for atoms at rest. Velocities are for the γ ray of 89.4 keV. The coupling is eQVzz, for the excited level's tabulated quadrupole moment Q of +231 mb (Stone, IAEA, INDC(NDS)-0833, 2021). A site's number counts its element's sites in the structure's order.", "The isomer shift is against Ru metal, from the density at the nucleus by a straight line that is fitted to the measured shifts of 11 sites. Four of those are complex ions, which we calculated in salts of our own choice. We haven't compared this nucleus's calculated couplings with measured ones."], "structure": {"cell": {"a": 4.509, "c": 21.853}, "sites": [["Sc", "3a", 0, 0, 0], ["Zr", "6c", 0, 0, 0.2458], ["Ru", "6c", 0, 0, 0.1247], ["Ru", "6c", 0, 0, 0.3771], ["Ga", "3b", 0, 0, 0.5]], "relaxed_in": "r²SCAN", "starting_structure": "a calculated one from the Alexandria database"}, "values": {"sites": {"Ru1": {"isomer_shift_mm_per_s": -0.34, "quadrupole_coupling_mm_per_s": 0.61, "Vzz_1e21_V_per_m2": 7.92, "asymmetry": 0, "Vzz_axis": "along c (along its bonds to Sc and Zr)"}, "Ru2": {"isomer_shift_mm_per_s": -0.19, "quadrupole_coupling_mm_per_s": -0.22, "Vzz_1e21_V_per_m2": -2.87, "asymmetry": 0, "Vzz_axis": "along c (along its bonds to Ga and Zr)"}}, "mean_isomer_shift_mm_per_s": -0.26}, "ground_state": {"method": "r²SCAN", "program": "dft", "energy_above_hull_meV_per_atom": 3, "magnetic_order": "none"}, "notes_on_the_results": {"notes": ["By Löwdin's projections, Ru1's d orbitals hold 7.52 electrons, and dxy + dx²−y² − (dxz + dyz)/2 − dz² is −0.01, with z along the axis of Vzz; Ru2's d orbitals hold 7.50 electrons, and dxy + dx²−y² − (dxz + dyz)/2 − dz² is +0.06, with z along the axis of Vzz. These counts move charge from anions to cations, so they compare only between sites with like neighbours, and to about 0.03 electron. A positive imbalance makes Vzz more positive, but uneven p orbitals, which aren't counted, often outweigh it."]}, "run_times": {"this_property": ["r²SCAN single point with electric field gradients (8 atoms, 2,916 k-points): 13 s on 16 vCPUs (AMD EPYC).", "r²SCAN single point with electric field gradients (8 atoms, 1,372 k-points): 27 s on 4 vCPUs (AMD EPYC).", "r²SCAN single point (8 atoms, 864 k-points): 29 s on 4 vCPUs (AMD EPYC).", "Together these used 7.2 vCPU-minutes."]}}